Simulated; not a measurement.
{"material": "amorphous Ga₀.₈Hf₀.₂O₁.₆ on Ge", "family": "amorphous insulators on silicon, germanium and other cubic channels", "design": {"channel": "Ge", "host": "Ga", "guest": "Hf", "share": 0.2, "nitrogen": 0}, "what": "one periodic stack of amorphous Ga₀.₈Hf₀.₂O₁.₆ and Ge(001), with two interfaces", "formula": "Ga44Hf11Ge88O104", "method": "A stack is periodic, with two abrupt interfaces on Ge(001), and has no native oxide, interlayer, hydrogen or fixed charge. The insulator has just enough extra anions to take the electrons of the faces' cut bonds. The insulator was melted and quenched between the faces by the learned potential PET-MAD, with every mass set to 25 u, under restraints that keep the channel whole, its back bonds free of anions, the anions apart and the film unpolarised. Then r²SCAN relaxed it for up to about eight steps at one k-point, with the channel's inner planes held, and lined up the two sides by the potentials at their atoms. The insulator's edges are medians over 6 cells of the glass alone, which PET-MAD quenched and r²SCAN relaxed. They are from PBE0 with 1/ε∞ of exact exchange, in one snapshot of PET-MAD's zero-point and 300 K vibrations. The channel's edges are HSE06's at r²SCAN's lattice, with the valence edge raised as spin–orbit coupling raises r²SCAN's. The code is our DFT code, but for the channel's lattice and spin–orbit shift and the glass's ε∞, which are VASP's.", "check_against_measurements": {"summary": "This method failed its check, against internal photoemission from one group on 12 channels and photoemission from seven groups on silicon. Between channels, a change in the insulator's conduction edge over the channel's valence edge was 0.68 eV off (root mean square), where 0.5 was allowed and predicting no change gives 0.70. A change of insulator was 0.69 eV off for electrons, against 0.64, and 0.87 for holes, against 0.92. Without silica, both were about twice as far off as predicting no change. Against internal photoemission, the conduction edges of insulators other than silica lay 0.5 eV too low on silicon, on average, and 0.5 eV too high on germanium. Barriers for holes were 0.7 eV too high on average, and Al₂O₃'s and HfO₂'s on silicon 0.9 to 2.3 eV too high. Nine of the alloy channels weren't compared, SiGe among them. The channel's gap, which the barrier for electrons subtracts, is unchecked, as are the density, the permittivity and the bonds.", "properties": {}}, "caveats": ["The potential feels no long-range field, and it sets where the ions near the interface end up, and so the interface's dipole. Melting eight pairs again in r²SCAN moved their mean barriers by up to 0.7 eV, and the standard errors leave that out.", "A stack has a gap if r²SCAN gives it over 0.3 eV at its one k-point. The others are averaged in, and the mean is unsound if they are the majority.", "By our own rule, a cell is partly crystallised if its cations' strongest Bragg peak is over half a perfect crystal's. Glassy ones have 0.15 to 0.4 of it, and some lie between.", "The hybrid's gaps of these glasses can miss those of real films by about 2 eV either way. Silica's is 9.9 eV against a measured 8.9 (Afanas'ev and Stesmans, 2000)."], "this_stack": {"electron_barrier_ev": 1.007, "hole_barrier_ev": 3.449, "r2scan_gap_at_one_k_point_ev": 0.797}, "mean_of_all_stacks": {"electron_barrier_ev": 0.815, "hole_barrier_ev": 3.643, "percent_with_a_gap": 90.0}, "partly_crystallised": false, "strongest_bragg_peak_of_the_cations": 0.159, "mean_atom_of_the_channel_faces": {"bonds_to_insulator_anions": 2.0, "bonds_to_insulator_cations": 0.0, "bonds_along_the_face": 0.0, "share_with_under_four_bonds": 0.0}, "largest_force_left_ev_angstrom": 0.056, "quench_ps": 14.7, "structure_from_learned_potential": {"lattice_angstrom": [[11.361, 0.0, 0.0], [0.0, 11.361, 0.0], [0.0, 0.0, 31.696]], "sites_fractional": [["Ge", 0.0126, 0.0271, 0.4431], ["Ge", 0.2312, 0.2235, 0.4574], ["Ge", 0.0092, 0.5075, 0.4433], ["Ge", 0.2046, 0.7285, 0.4566], ["Ge", 0.5132, 0.0024, 0.4459], ["Ge", 0.7205, 0.2236, 0.4466], ["Ge", 0.5209, 0.5207, 0.4486], ["Ge", 0.7448, 0.7204, 0.4543], ["Ge", 0.1346, 0.3681, 0.4065], ["Ge", 0.3718, 0.1238, 0.4066], ["Ge", 0.1211, 0.8724, 0.4051], ["Ge", 0.3671, 0.6328, 0.4105], ["Ge", 0.6187, 0.3744, 0.4032], ["Ge", 0.8726, 0.1317, 0.3999], ["Ge", 0.6381, 0.8686, 0.4065], ["Ge", 0.8748, 0.6241, 0.4016], ["Ge", 0.0032, 0.2563, 0.3587], ["Ge", 0.2495, 0.9973, 0.3606], ["Ge", 0.998, 0.7521, 0.3585], ["Ge", 0.2537, 0.5011, 0.3618], ["Ge", 0.4942, 0.2482, 0.3596], ["Ge", 0.7508, 0.9973, 0.3588], ["Ge", 0.4988, 0.751, 0.3622], ["Ge", 0.7487, 0.4968, 0.3588], ["Ge", 0.125, 0.125, 0.3136], ["Ge", 0.375, 0.375, 0.3136], ["Ge", 0.125, 0.625, 0.3136], ["Ge", 0.375, 0.875, 0.3136], ["Ge", 0.625, 0.125, 0.3136], ["Ge", 0.875, 0.375, 0.3136], ["Ge", 0.625, 0.625, 0.3136], ["Ge", 0.875, 0.875, 0.3136], ["Ge", 0.0, 0.0, 0.2688], ["Ge", 0.25, 0.25, 0.2688], ["Ge", 0.0, 0.5, 0.2688], ["Ge", 0.25, 0.75, 0.2688], ["Ge", 0.5, 0.0, 0.2688], ["Ge", 0.75, 0.25, 0.2688], ["Ge", 0.5, 0.5, 0.2688], ["Ge", 0.75, 0.75, 0.2688], ["Ge", 0.125, 0.375, 0.224], ["Ge", 0.375, 0.125, 0.224], ["Ge", 0.125, 0.875, 0.224], ["Ge", 0.375, 0.625, 0.224], ["Ge", 0.625, 0.375, 0.224], ["Ge", 0.875, 0.125, 0.224], ["Ge", 0.625, 0.875, 0.224], ["Ge", 0.875, 0.625, 0.224], ["Ge", 0.0, 0.25, 0.1792], ["Ge", 0.25, 0.0, 0.1792], ["Ge", 0.0, 0.75, 0.1792], ["Ge", 0.25, 0.5, 0.1792], ["Ge", 0.5, 0.25, 0.1792], ["Ge", 0.75, 0.0, 0.1792], ["Ge", 0.5, 0.75, 0.1792], ["Ge", 0.75, 0.5, 0.1792], ["Ge", 0.125, 0.125, 0.1344], ["Ge", 0.375, 0.375, 0.1344], ["Ge", 0.125, 0.625, 0.1344], ["Ge", 0.375, 0.875, 0.1344], ["Ge", 0.625, 0.125, 0.1344], ["Ge", 0.875, 0.375, 0.1344], ["Ge", 0.625, 0.625, 0.1344], ["Ge", 0.875, 0.875, 0.1344], ["Ge", 0.0009, 0.999, 0.0909], ["Ge", 0.2585, 0.2482, 0.088], ["Ge", 0.0016, 0.5038, 0.0866], ["Ge", 0.2465, 0.7523, 0.0872], ["Ge", 0.4979, 0.0018, 0.088], ["Ge", 0.7492, 0.2528, 0.0894], ["Ge", 0.501, 0.4962, 0.0891], ["Ge", 0.7565, 0.7427, 0.0906], ["Ge", 0.1439, 0.3857, 0.0453], ["Ge", 0.383, 0.1279, 0.0378], ["Ge", 0.1186, 0.8811, 0.0421], ["Ge", 0.376, 0.6226, 0.0458], ["Ge", 0.633, 0.3798, 0.0425], ["Ge", 0.8763, 0.1248, 0.0491], ["Ge", 0.6297, 0.8692, 0.051], ["Ge", 0.875, 0.6292, 0.0393], ["Ge", 0.0044, 0.2592, 0.0117], ["Ge", 0.2125, 0.0372, 0.9985], ["Ge", 0.974, 0.7809, 0.9941], ["Ge", 0.292, 0.4808, 0.9949], ["Ge", 0.5165, 0.2605, 0.9923], ["Ge", 0.7637, 0.9813, 0.0083], ["Ge", 0.511, 0.743, 0.0066], ["Ge", 0.7169, 0.5353, 0.9952], ["O", 0.647, 0.6109, 0.7773], ["O", 0.1114, 0.1264, 0.469], ["O", 0.4514, 0.8654, 0.6728], ["Ga", 0.8975, 0.0754, 0.6832], ["O", 0.7533, 0.2636, 0.4998], ["O", 0.4089, 0.826, 0.9782], ["O", 0.0715, 0.6352, 0.7172], ["Ga", 0.9209, 0.0502, 0.5365], ["O", 0.6288, 0.6584, 0.6755], ["Hf", 0.0033, 0.7176, 0.8837], ["O", 0.4918, 0.5248, 0.7207], ["O", 0.3604, 0.2095, 0.605], ["O", 0.9794, 0.2126, 0.686], ["Hf", 0.1275, 0.2979, 0.7038], ["Ga", 0.5092, 0.8547, 0.8734], ["Ga", 0.9732, 0.3742, 0.7813], ["O", 0.4821, 0.9873, 0.9095], ["O", 0.3032, 0.2268, 0.9261], ["Ga", 0.71, 0.1405, 0.7454], ["O", 0.4037, 0.8147, 0.5726], ["O", 0.3854, 0.4336, 0.629], ["Ga", 0.4684, 0.6268, 0.7695], ["O", 0.1111, 0.8717, 0.8594], ["Ga", 0.3978, 0.9385, 0.5344], ["Hf", 0.1121, 0.7216, 0.6593], ["Hf", 0.5255, 0.262, 0.6256], ["O", 0.9705, 0.5387, 0.8916], ["Hf", 0.1105, 0.4581, 0.8593], ["Ga", 0.5241, 0.5004, 0.8462], ["O", 0.3645, 0.0043, 0.7481], ["O", 0.2628, 0.0199, 0.5467], ["O", 0.7543, 0.4804, 0.9439], ["O", 0.6846, 0.4868, 0.855], ["O", 0.0238, 0.9388, 0.5595], ["Ga", 0.5786, 0.4597, 0.5439], ["O", 0.763, 0.472, 0.5505], ["O", 0.9112, 0.0326, 0.6296], ["Hf", 0.7842, 0.7387, 0.6586], ["Hf", 0.6392, 0.1513, 0.5402], ["Ga", 0.3336, 0.1156, 0.6539], ["O", 0.5821, 0.2425, 0.939], ["O", 0.2353, 0.8008, 0.6935], ["Ga", 0.5752, 0.9676, 0.6757], ["Ga", 0.3412, 0.8366, 0.629], ["O", 0.3018, 0.6291, 0.776], ["O", 0.9271, 0.0722, 0.831], ["O", 0.4708, 0.3985, 0.8054], ["O", 0.2786, 0.2642, 0.508], ["Ga", 0.8391, 0.6329, 0.5466], ["Ga", 0.3444, 0.2943, 0.8176], ["O", 0.873, 0.3541, 0.631], ["O", 0.6075, 0.6414, 0.9798], ["O", 0.2233, 0.985, 0.9461], ["Ga", 0.184, 0.553, 0.7495], ["O", 0.1259, 0.1586, 0.5871], ["Ga", 0.3744, 0.6506, 0.5717], ["O", 0.9048, 0.0025, 0.7355], ["O", 0.7022, 0.9006, 0.6443], ["O", 0.0058, 0.7921, 0.784], ["Ga", 0.1471, 0.2147, 0.9262], ["O", 0.9178, 0.2104, 0.5546], ["O", 0.5613, 0.3068, 0.5608], ["Ga", 0.1504, 0.9943, 0.5911], ["Ga", 0.3611, 0.8563, 0.7226], ["O", 0.2753, 0.3833, 0.8597], ["O", 0.2547, 0.5737, 0.5479], ["O", 0.6684, 0.1593, 0.6058], ["Ga", 0.2366, 0.4573, 0.6453], ["O", 0.0736, 0.3549, 0.9133], ["Ga", 0.9794, 0.1128, 0.7748], ["Ga", 0.7728, 0.4702, 0.6126], ["Ga", 0.602, 0.8819, 0.7719], ["O", 0.2047, 0.8007, 0.5058], ["O", 0.9847, 0.3317, 0.837], ["O", 0.4889, 0.4568, 0.4969], ["O", 0.875, 0.5203, 0.782], ["O", 0.812, 0.3013, 0.8981], ["O", 0.0174, 0.4092, 0.5614], ["O", 0.3602, 0.8013, 0.8852], ["O", 0.2265, 0.4524, 0.705], ["O", 0.849, 0.7066, 0.8486], ["O", 0.112, 0.4712, 0.7934], ["Ga", 0.6145, 0.0807, 0.9228], ["O", 0.755, 0.1655, 0.6894], ["Ga", 0.2482, 0.1284, 0.7577], ["O", 0.364, 0.6682, 0.6331], ["O", 0.7158, 0.0424, 0.8812], ["O", 0.8007, 0.7362, 0.506], ["O", 0.9141, 0.4475, 0.4809], ["O", 0.4357, 0.9073, 0.4794], ["O", 0.0268, 0.7265, 0.9462], ["Ga", 0.8832, 0.3525, 0.5256], ["O", 0.9536, 0.7789, 0.6538], ["O", 0.0016, 0.6597, 0.5524], ["O", 0.1297, 0.5689, 0.6265], ["Ga", 0.0162, 0.2796, 0.6001], ["O", 0.5031, 0.4252, 0.8974], ["O", 0.6278, 0.4264, 0.6341], ["O", 0.8514, 0.2244, 0.7644], ["O", 0.266, 0.5014, 0.9409], ["O", 0.4154, 0.381, 0.9808], ["O", 0.2333, 0.1557, 0.697], ["O", 0.9158, 0.9898, 0.4833], ["O", 0.9125, 0.8812, 0.895], ["Hf", 0.5049, 0.3326, 0.7422], ["O", 0.5061, 0.0532, 0.5461], ["Ga", 0.7618, 0.0258, 0.6102], ["O", 0.6461, 0.7876, 0.8838], ["O", 0.1241, 0.0236, 0.775], ["Hf", 0.4996, 0.5563, 0.6476], ["Ga", 0.9217, 0.5887, 0.7306], ["Ga", 0.1091, 0.5404, 0.5672], ["Ga", 0.1286, 0.8792, 0.8], ["Ga", 0.3536, 0.9023, 0.9323], ["O", 0.16, 0.6381, 0.8582], ["O", 0.262, 0.9826, 0.6341], ["Ga", 0.8792, 0.8521, 0.758], ["O", 0.8643, 0.8881, 0.9809], ["O", 0.6149, 0.1144, 0.4701], ["O", 0.1035, 0.6121, 0.4685], ["O", 0.7652, 0.0176, 0.5519], ["O", 0.2877, 0.8463, 0.804], ["Ga", 0.3777, 0.9881, 0.8071], ["O", 0.1086, 0.1588, 0.9824], ["Ga", 0.3543, 0.3771, 0.9169], ["O", 0.8159, 0.536, 0.6879], ["O", 0.6636, 0.0539, 0.9765], ["O", 0.4584, 0.6433, 0.8317], ["O", 0.7956, 0.6341, 0.605], ["Ga", 0.7693, 0.5875, 0.8201], ["O", 0.9798, 0.4104, 0.7229], ["O", 0.9184, 0.3545, 0.9817], ["O", 0.6311, 0.6194, 0.4668], ["O", 0.4956, 0.0912, 0.6538], ["O", 0.1678, 0.8059, 0.6022], ["Ga", 0.3011, 0.7044, 0.8373], ["O", 0.6441, 0.9824, 0.7289], ["O", 0.5772, 0.1928, 0.7681], ["Ga", 0.6652, 0.3838, 0.9069], ["O", 0.0249, 0.1323, 0.9006], ["Ga", 0.669, 0.5502, 0.7221], ["O", 0.7513, 0.8771, 0.795], ["Ga", 0.9164, 0.4128, 0.9272], ["Ga", 0.9096, 0.2103, 0.8652], ["Hf", 0.7679, 0.8847, 0.8601], ["O", 0.524, 0.5799, 0.5792], ["Ga", 0.0181, 0.9912, 0.8755], ["O", 0.3127, 0.1297, 0.8212], ["Ga", 0.094, 0.7936, 0.5475], ["O", 0.6825, 0.3836, 0.7264], ["O", 0.5234, 0.9329, 0.821], ["Hf", 0.8359, 0.3338, 0.6944], ["O", 0.1299, 0.335, 0.6405], ["O", 0.0884, 0.2365, 0.7642], ["Ga", 0.2693, 0.182, 0.5571], ["O", 0.3264, 0.279, 0.7597], ["O", 0.8259, 0.7349, 0.7233], ["O", 0.4868, 0.783, 0.7513], ["O", 0.4737, 0.2919, 0.6844]]}, "structure_after_r2scan": {"lattice_angstrom": [[11.361, 0.0, 0.0], [0.0, 11.361, 0.0], [0.0, 0.0, 31.696]], "sites_fractional": [["Ge", 0.0087, 0.0285, 0.4417], ["Ge", 0.2295, 0.2231, 0.4549], ["Ge", 0.0089, 0.508, 0.4413], ["Ge", 0.2023, 0.7292, 0.4548], ["Ge", 0.5128, 0.0027, 0.4442], ["Ge", 0.7185, 0.2255, 0.4446], ["Ge", 0.5189, 0.5215, 0.4463], ["Ge", 0.7425, 0.7202, 0.452], ["Ge", 0.1351, 0.3691, 0.4059], ["Ge", 0.3708, 0.1225, 0.4058], ["Ge", 0.1185, 0.8733, 0.4048], ["Ge", 0.3664, 0.6346, 0.41], ["Ge", 0.617, 0.3753, 0.402], ["Ge", 0.8713, 0.1335, 0.3989], ["Ge", 0.6384, 0.87, 0.406], ["Ge", 0.874, 0.6238, 0.4005], ["Ge", 0.0037, 0.2572, 0.3578], ["Ge", 0.2484, 0.9965, 0.3595], ["Ge", 0.9977, 0.7518, 0.3575], ["Ge", 0.2539, 0.5022, 0.3608], ["Ge", 0.4935, 0.2473, 0.3585], ["Ge", 0.7507, 0.9979, 0.3578], ["Ge", 0.4994, 0.7515, 0.3614], ["Ge", 0.7483, 0.4965, 0.3577], ["Ge", 0.125, 0.125, 0.3136], ["Ge", 0.375, 0.375, 0.3136], ["Ge", 0.125, 0.625, 0.3136], ["Ge", 0.375, 0.875, 0.3136], ["Ge", 0.625, 0.125, 0.3136], ["Ge", 0.875, 0.375, 0.3136], ["Ge", 0.625, 0.625, 0.3136], ["Ge", 0.875, 0.875, 0.3136], ["Ge", 0.0, 0.0, 0.2688], ["Ge", 0.25, 0.25, 0.2688], ["Ge", 0.0, 0.5, 0.2688], ["Ge", 0.25, 0.75, 0.2688], ["Ge", 0.5, 0.0, 0.2688], ["Ge", 0.75, 0.25, 0.2688], ["Ge", 0.5, 0.5, 0.2688], ["Ge", 0.75, 0.75, 0.2688], ["Ge", 0.125, 0.375, 0.224], ["Ge", 0.375, 0.125, 0.224], ["Ge", 0.125, 0.875, 0.224], ["Ge", 0.375, 0.625, 0.224], ["Ge", 0.625, 0.375, 0.224], ["Ge", 0.875, 0.125, 0.224], ["Ge", 0.625, 0.875, 0.224], ["Ge", 0.875, 0.625, 0.224], ["Ge", 0.0, 0.25, 0.1792], ["Ge", 0.25, 0.0, 0.1792], ["Ge", 0.0, 0.75, 0.1792], ["Ge", 0.25, 0.5, 0.1792], ["Ge", 0.5, 0.25, 0.1792], ["Ge", 0.75, 0.0, 0.1792], ["Ge", 0.5, 0.75, 0.1792], ["Ge", 0.75, 0.5, 0.1792], ["Ge", 0.125, 0.125, 0.1344], ["Ge", 0.375, 0.375, 0.1344], ["Ge", 0.125, 0.625, 0.1344], ["Ge", 0.375, 0.875, 0.1344], ["Ge", 0.625, 0.125, 0.1344], ["Ge", 0.875, 0.375, 0.1344], ["Ge", 0.625, 0.625, 0.1344], ["Ge", 0.875, 0.875, 0.1344], ["Ge", 0.0008, 0.998, 0.091], ["Ge", 0.26, 0.247, 0.088], ["Ge", 0.0031, 0.5022, 0.0869], ["Ge", 0.2474, 0.7507, 0.0874], ["Ge", 0.4982, 0.0003, 0.0882], ["Ge", 0.7506, 0.2515, 0.0897], ["Ge", 0.5014, 0.4943, 0.0893], ["Ge", 0.7566, 0.7416, 0.0908], ["Ge", 0.144, 0.3829, 0.045], ["Ge", 0.3826, 0.1245, 0.0368], ["Ge", 0.1175, 0.8782, 0.0418], ["Ge", 0.3769, 0.6204, 0.0455], ["Ge", 0.6328, 0.377, 0.0423], ["Ge", 0.8755, 0.1224, 0.0482], ["Ge", 0.6292, 0.8674, 0.0508], ["Ge", 0.8758, 0.6264, 0.0393], ["Ge", 0.0057, 0.2554, 0.0116], ["Ge", 0.2113, 0.0338, 0.9984], ["Ge", 0.9723, 0.7788, 0.9945], ["Ge", 0.2905, 0.4789, 0.9946], ["Ge", 0.5135, 0.2604, 0.9927], ["Ge", 0.7629, 0.9784, 0.0082], ["Ge", 0.5137, 0.7383, 0.0065], ["Ge", 0.7179, 0.5315, 0.9956], ["O", 0.6423, 0.6112, 0.7761], ["O", 0.1085, 0.1284, 0.4666], ["O", 0.445, 0.8683, 0.671], ["Ga", 0.8895, 0.0775, 0.6811], ["O", 0.7488, 0.2673, 0.4981], ["O", 0.413, 0.8152, 0.9754], ["O", 0.0664, 0.6338, 0.7149], ["Ga", 0.9154, 0.0522, 0.5353], ["O", 0.6236, 0.6599, 0.6742], ["Hf", 0.9989, 0.7149, 0.8835], ["O", 0.4874, 0.5255, 0.7197], ["O", 0.3543, 0.2125, 0.6033], ["O", 0.9714, 0.2148, 0.6822], ["Hf", 0.1196, 0.2977, 0.7011], ["Ga", 0.5053, 0.8591, 0.8717], ["Ga", 0.9663, 0.3737, 0.7794], ["O", 0.4787, 0.9871, 0.9091], ["O", 0.3008, 0.2237, 0.9244], ["Ga", 0.7048, 0.144, 0.7439], ["O", 0.3992, 0.8186, 0.5715], ["O", 0.383, 0.4343, 0.6283], ["Ga", 0.4622, 0.6272, 0.7684], ["O", 0.1033, 0.8671, 0.8572], ["Ga", 0.3946, 0.9413, 0.5326], ["Hf", 0.1057, 0.7212, 0.6573], ["Hf", 0.5198, 0.2644, 0.6238], ["O", 0.9677, 0.5353, 0.8907], ["Hf", 0.1074, 0.4553, 0.8577], ["Ga", 0.5196, 0.4985, 0.8455], ["O", 0.356, 0.0036, 0.7465], ["O", 0.2584, 0.0212, 0.5447], ["O", 0.7535, 0.476, 0.9438], ["O", 0.6803, 0.4864, 0.8541], ["O", 0.0194, 0.9405, 0.5577], ["Ga", 0.574, 0.463, 0.5414], ["O", 0.7597, 0.4758, 0.5482], ["O", 0.9026, 0.0315, 0.6278], ["Hf", 0.778, 0.7414, 0.6568], ["Hf", 0.6346, 0.1555, 0.5378], ["Ga", 0.3279, 0.1175, 0.6519], ["O", 0.5815, 0.2406, 0.94], ["O", 0.2311, 0.8015, 0.6901], ["Ga", 0.5687, 0.9701, 0.6741], ["Ga", 0.3326, 0.8381, 0.6279], ["O", 0.2958, 0.6303, 0.7732], ["O", 0.9227, 0.0703, 0.8297], ["O", 0.4669, 0.3973, 0.8045], ["O", 0.2772, 0.2653, 0.5055], ["Ga", 0.8342, 0.6362, 0.5445], ["Ga", 0.3409, 0.2927, 0.8164], ["O", 0.8688, 0.3597, 0.6283], ["O", 0.61, 0.6372, 0.9797], ["O", 0.2233, 0.9796, 0.9463], ["Ga", 0.1786, 0.5511, 0.7477], ["O", 0.1215, 0.162, 0.5841], ["Ga", 0.3713, 0.6549, 0.5699], ["O", 0.9001, 0.0035, 0.7331], ["O", 0.695, 0.902, 0.6429], ["O", 0.9993, 0.7918, 0.7807], ["Ga", 0.1447, 0.2111, 0.9252], ["O", 0.9122, 0.2132, 0.553], ["O", 0.5587, 0.3115, 0.5595], ["Ga", 0.1454, 0.9985, 0.5888], ["Ga", 0.3554, 0.856, 0.7207], ["O", 0.2721, 0.3822, 0.8587], ["O", 0.2526, 0.5742, 0.547], ["O", 0.6628, 0.1621, 0.6038], ["Ga", 0.233, 0.4578, 0.6433], ["O", 0.0712, 0.3509, 0.9114], ["Ga", 0.9745, 0.1114, 0.7734], ["Ga", 0.7675, 0.4744, 0.6099], ["Ga", 0.5963, 0.8835, 0.7702], ["O", 0.2029, 0.8016, 0.5044], ["O", 0.9816, 0.329, 0.8349], ["O", 0.4844, 0.4588, 0.4948], ["O", 0.87, 0.5204, 0.7804], ["O", 0.809, 0.2997, 0.8965], ["O", 0.0149, 0.4117, 0.5588], ["O", 0.3567, 0.8025, 0.8832], ["O", 0.2201, 0.451, 0.7029], ["O", 0.846, 0.7048, 0.8471], ["O", 0.1069, 0.469, 0.7915], ["Ga", 0.6119, 0.0791, 0.9226], ["O", 0.7478, 0.1688, 0.6878], ["Ga", 0.2409, 0.1298, 0.7559], ["O", 0.361, 0.6698, 0.6311], ["O", 0.7101, 0.0388, 0.88], ["O", 0.7977, 0.7397, 0.5039], ["O", 0.9109, 0.4495, 0.4786], ["O", 0.4374, 0.9076, 0.4785], ["O", 0.0224, 0.7252, 0.9458], ["Ga", 0.8796, 0.3549, 0.5231], ["O", 0.9473, 0.7787, 0.6523], ["O", 0.9968, 0.6622, 0.5509], ["O", 0.1265, 0.5697, 0.6244], ["Ga", 0.0123, 0.2831, 0.5973], ["O", 0.5006, 0.42, 0.8962], ["O", 0.6251, 0.4289, 0.633], ["O", 0.8473, 0.2233, 0.7632], ["O", 0.2627, 0.4986, 0.9405], ["O", 0.4121, 0.3784, 0.9797], ["O", 0.2271, 0.1568, 0.695], ["O", 0.9105, 0.9952, 0.4821], ["O", 0.9072, 0.8783, 0.894], ["Hf", 0.4994, 0.3341, 0.7407], ["O", 0.498, 0.0618, 0.5435], ["Ga", 0.7534, 0.0274, 0.6083], ["O", 0.6399, 0.7855, 0.8803], ["O", 0.1186, 0.0218, 0.7738], ["Hf", 0.4964, 0.5589, 0.6454], ["Ga", 0.9161, 0.5909, 0.7291], ["Ga", 0.1054, 0.5436, 0.5649], ["Ga", 0.1223, 0.8762, 0.798], ["Ga", 0.3534, 0.8979, 0.9321], ["O", 0.1563, 0.6358, 0.8571], ["O", 0.2553, 0.9855, 0.632], ["Ga", 0.8727, 0.8541, 0.7557], ["O", 0.8635, 0.8854, 0.9809], ["O", 0.6133, 0.1166, 0.4681], ["O", 0.1014, 0.6134, 0.4669], ["O", 0.7588, 0.0207, 0.5501], ["O", 0.2814, 0.8447, 0.8028], ["Ga", 0.3692, 0.9872, 0.8053], ["O", 0.1093, 0.1555, 0.9816], ["Ga", 0.3514, 0.3744, 0.9164], ["O", 0.8109, 0.5376, 0.6864], ["O", 0.6604, 0.0446, 0.9754], ["O", 0.4507, 0.6391, 0.8303], ["O", 0.7889, 0.6384, 0.6029], ["Ga", 0.7645, 0.5867, 0.8187], ["O", 0.973, 0.4097, 0.721], ["O", 0.9193, 0.3465, 0.98], ["O", 0.6304, 0.6182, 0.4649], ["O", 0.4898, 0.0923, 0.6511], ["O", 0.1626, 0.8056, 0.6006], ["Ga", 0.2962, 0.7045, 0.8366], ["O", 0.6369, 0.9854, 0.7274], ["O", 0.5728, 0.1955, 0.7669], ["Ga", 0.6634, 0.3831, 0.906], ["O", 0.0232, 0.1293, 0.8988], ["Ga", 0.6633, 0.5516, 0.7207], ["O", 0.7458, 0.8778, 0.7932], ["Ga", 0.9147, 0.4086, 0.9264], ["Ga", 0.9075, 0.2088, 0.8639], ["Hf", 0.7639, 0.8822, 0.8584], ["O", 0.5204, 0.5821, 0.5772], ["Ga", 0.0124, 0.9879, 0.8742], ["O", 0.307, 0.1294, 0.8197], ["Ga", 0.0907, 0.7957, 0.5456], ["O", 0.6784, 0.3852, 0.725], ["O", 0.5163, 0.935, 0.8189], ["Hf", 0.8292, 0.3377, 0.6914], ["O", 0.1254, 0.3361, 0.638], ["O", 0.0837, 0.2336, 0.7612], ["Ga", 0.267, 0.1833, 0.5545], ["O", 0.3225, 0.2786, 0.7584], ["O", 0.8192, 0.7362, 0.7215], ["O", 0.4814, 0.7834, 0.7498], ["O", 0.4701, 0.2917, 0.6831]]}, "definitions": "The barrier for holes is the channel's valence edge less the insulator's, and that for electrons is the insulator's conduction edge less the channel's. By our own rule, the glass's valence edge passes over one filled level for every 20 anions, which in oxides usually puts it 0.2 to 0.7 eV under the highest, and with nitrogen can put it further. Its conduction edge passes over up to as many empty levels that are spread over fewer than ten atoms.", "run_times": ["r²SCAN and HSE06 on the channel's crystal in our DFT code (8 atoms): 44 s on 16 vCPUs (Intel Xeon).", "melt, quench and vibrations of the glass with PET-MAD, 6 runs (117 atoms): 2,492 to 3,789 s each on 4 vCPUs (AMD EPYC).", "r²SCAN relaxation of the glass in our DFT code, 6 runs (117 atoms): 137 to 521 s each on 16 vCPUs (AMD EPYC, Intel Xeon).", "levels of the glass in our DFT code, once with HSE06 and twice with dielectric-dependent PBE0, 6 runs (117 atoms): 489 to 868 s each on 16 vCPUs (AMD EPYC).", "melt and quench of the insulator on the channel with PET-MAD, 10 runs (247 atoms): 598 to 1,613 s each on 16 vCPUs (AMD EPYC, Intel Xeon).", "r²SCAN relaxation of the stack in our DFT code, 10 runs (247 atoms): 286 to 769 s each on 16 vCPUs (Intel Xeon)."]}